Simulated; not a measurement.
{"formula": "NaBiB2O5", "space_group": "C2", "property": "spin–orbit splittings at the band edges", "method": {"name": "r²SCAN with spin–orbit coupling", "program": "dft", "known_error": "In our tests on 11 semiconductors with no atom heavier than tellurium, r²SCAN's split-off energies were typically 5% under the measured ones (in Carrier and Wei, arXiv:cond-mat/0403409), while its gaps are usually too narrow, and its spin splittings have had only one test against measurement (Sakano et al., arXiv:1205.3005)."}, "notes": ["The bands, and so the gap, were made self-consistent with spin–orbit coupling, with no atom moved.", "Coordinates of k are in the reciprocal axes of the conventional cell.", "The remaining notes are on the crystal's structure and ground state.", "With spin–orbit coupling a gap in r²SCAN is usually too narrow, so it needn't be nearer the real one than the gap without."], "structure": {"cell": {"a": 6.33, "b": 9.939, "c": 3.844, "beta": 91.4}, "sites": [["Na", "2a", 0, 0, 0], ["Bi", "2b", 0, 0.329, 0.5], ["B", "4c", 0.1829, 0.7126, 0.9045], ["O", "2a", 0, 0.6474, 0], ["O", "4c", 0.1847, 0.155, 0.3298], ["O", "4c", 0.2436, 0.8346, 0.0414]], "relaxed_in": "r²SCAN", "starting_structure": "a calculated one from the Alexandria database"}, "values": {"r²SCAN_gap_without_the_coupling_eV": 4.56, "r²SCAN_gap_with_the_coupling_eV": 4.07, "valence_top_at": "near k = (0.69, 0.02, 0.08)", "conduction_bottom_at": "near k = (0.21, 1, −0.06)", "valence_spin_splitting_meV": 32, "conduction_spin_splitting_meV": 300}, "ground_state": {"method": "r²SCAN", "program": "dft", "energy_above_hull_meV_per_atom": 70, "magnetic_order": "none"}, "notes_on_the_results": {"notes": ["Without the coupling, the conduction edge at the zone-boundary point k = (0.5, 0.5, 0) has three levels within 2.29 eV. With it, the second pair of levels there lies 1.68 eV higher than the first, and the third 2.81 eV higher. The closest fit to one threefold level has a split-off energy of 1.38 eV. That doesn't count as a value, since levels so far apart may be unrelated, and fit by chance.", "Without the coupling, the valence edge isn't a threefold level that lies clear of the other bands, so it gets no split-off energy.", "Spins at the valence edge: the band's two branches lie 32 meV apart, with their spins roughly along [2 0 3]. The edge is a valley away from the k-points at which time reversal makes them meet, so it has no linear coefficient. Of such points the band comes nearest to the edge at the zone-boundary point k = (0, 1, 0.5), 1.9 meV lower, near which its branches part by 2αk, with α of 0.07 eV Å along [1 0 2] and next to nothing across it.", "Spins at the conduction edge: the band's two branches lie 300 meV apart, with their spins roughly along [1 0 3]. The edge is a valley away from the k-points at which time reversal makes them meet, so it has no linear coefficient. Of such points the band comes nearest to the edge at the zone-boundary point k = (0.5, 0.5, 0), 80 meV higher, near which its branches part by 2αk, with α of 0.71 eV Å roughly along [2 0 3], 0.13 roughly along [3 −2 −3], and next to nothing at right angles to both.", "The remaining notes are on the crystal's structure and ground state.", "Without spin–orbit coupling, a wide gap in r²SCAN of an oxide of Bi is typically within about 10% of the measured edge of absorption."]}, "run_times": {"this_property": ["r²SCAN+SOC single point with band energies (9 atoms, 80 k-points, with a search for the band edges over many further k-points): 7 s on 16 vCPUs (AMD EPYC)."]}}